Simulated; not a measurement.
{"formula": "C19H13BrO", "space_group": "P-1", "property": "Bader charges", "method": {"name": "r²SCAN+rVV10, with Bader's analysis of the density", "program": "our DFT code", "known_error": "In our tests on over 100 crystals, our DFT code's and VASP's mean charges of an element differed by 0.01 e in the median, and by about 0.3 e at most, in perchlorates, where our DFT code's match a calculation with all the electrons."}, "notes": ["Sites are numbered by element in the order of the structure's list, and are given only where an element's atoms differ by 0.05 e or more.", "A Bader charge is not an oxidation state: in a salt it's usually smaller, and in an alloy it also counts how the atoms share the space.", "Our own script averages the atoms' charges, and gives any maximum of the density on a bond between two like atoms of a non-metal or metalloid to those atoms.", "The remaining notes are on the crystal's structure and ground state.", "In a crystal of molecules, the gap in r²SCAN+rVV10 was typically 35 to 45% narrower than by G₀W₀ in our tests."], "structure": {"cell": {"a": 5.783, "b": 7.151, "c": 16.662, "alpha": 87.58, "beta": 85.24, "gamma": 89.51}, "sites": [["C", "2i", 0.024, 0.2259, 0.4923], ["C", "2i", 0.0431, 0.6836, 0.2853], ["C", "2i", 0.0595, 0.4162, 0.8688], ["C", "2i", 0.0801, 0.2853, 0.5728], ["C", "2i", 0.0865, 0.7364, 0.3631], ["C", "2i", 0.154, 0.6696, 0.1421], ["C", "2i", 0.1744, 0.2022, 0.3521], ["C", "2i", 0.1745, 0.4005, 0.7262], ["C", "2i", 0.2048, 0.717, 0.2177], ["C", "2i", 0.2175, 0.2017, 0.4301], ["C", "2i", 0.2201, 0.4506, 0.8045], ["C", "2i", 0.2716, 0.2053, 0.2062], ["C", "2i", 0.2968, 0.3656, 0.5851], ["C", "2i", 0.292, 0.9462, 0.7752], ["C", "2i", 0.34, 0.4256, 0.6594], ["C", "2i", 0.3407, 0.1677, 0.284], ["C", "2i", 0.3604, 0.9098, 0.8527], ["C", "2i", 0.4208, 0.1662, 0.1397], ["C", "2i", 0.4373, 0.908, 0.7075], ["H", "2i", -0.0031, 0.2312, 0.338], ["H", "2i", 0.0952, 0.4581, 0.9282], ["H", "2i", 0.1022, 0.2658, 0.1986], ["H", "2i", 0.1225, 0.0072, 0.7685], ["H", "2i", 0.2517, 0.7979, 0.3732], ["H", "2i", 0.2786, 0.6964, 0.0907], ["H", "2i", 0.2455, 0.94, 0.9053], ["H", "2i", 0.3689, 0.7822, 0.2266], ["H", "2i", 0.3845, 0.5156, 0.8129], ["H", "2i", 0.3917, 0.1822, 0.4488], ["H", "2i", 0.3796, 0.9385, 0.648], ["H", "2i", 0.4299, 0.3806, 0.5356], ["H", "2i", 0.5045, 0.4902, 0.6681], ["O", "2i", 0.178, 0.8041, 0.5214], ["Br", "2i", 0.3199, 0.2191, 0.0353]], "relaxed_in": "r²SCAN+rVV10", "starting_structure": "a measured one from the Crystallography Open Database"}, "values": {"mean_charges_e": {"C": 0.02, "H": 0.07, "O": -1.19, "Br": -0.1}, "charges_of_unlike_sites_e": {"C1": 1.0, "C2": -0.02, "C3": -0.05, "C4": -0.03, "C5": -0.04, "C6": -0.04, "C7": -0.05, "C8": -0.02, "C9": -0.05, "C10": -0.05, "C11": -0.05, "C12": 0.0, "C13": -0.04, "C14": -0.03, "C15": -0.03, "C16": 0.0, "C17": 0.0, "C18": -0.13, "C19": -0.04}, "mean_basin_volumes_Å3": {"C": 10.6, "H": 6.1, "O": 18.1, "Br": 38.4}}, "ground_state": {"method": "r²SCAN+rVV10", "program": "our DFT code", "energy_above_hull_meV_per_atom": 197, "magnetic_order": "none"}, "run_times": {"this_property": ["Our DFT code, r²SCAN+rVV10 single point with Bader charges (68 atoms, 64 k-points): 33 s on 16 vCPUs (AMD EPYC)."]}}